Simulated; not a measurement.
{"material": "amorphous La₅₈Hf₄₂ oxynitride with 30% N", "nominal_atomic_percent": {"Hf": 16.89, "La": 23.32, "N": 17.94, "O": 41.85}, "how_its_cells_were_made": "The learned potential PET-MAD-S 1.6 cooled 6 melts of about 100 atoms (starting temperature 4400 to 4500 K) at 98 to 99 K/ps, with its pressure corrected to DFT's, to 45% of their starting temperature, and then to 300 K in a few ps. VASP, in r²SCAN+rVV10 without spin, then relaxed each glass's atoms and volume at 0 K. Springs kept the hot anions from pairing. So fast a quench leaves more disorder than a real glass has, and the composition may really crystallise or unmix.", "cell": "Number 2 of 6. One cell's values scatter about the glass's.", "atoms_in_the_cell": {"Hf": 17, "La": 24, "N": 18, "O": 43}, "structure": {"method": "A learned potential's quench, last relaxed in r²SCAN+rVV10 by our DFT code.", "cubic_cell_side_angstrom": 11.898, "positions_angstrom": {"Hf": [[2.89, 3.26, 4.79], [6.04, 4.52, 2.92], [6.59, 7.6, 1.5], [9.08, 9.47, 0.84], [6.05, 4.57, 11.76], [0.43, 3.76, 2.08], [3.38, 4.3, 1.3], [1.09, 10.22, 2.2], [4.61, 7.96, 6.18], [8.13, 1.06, 6.66], [1.78, 2.96, 7.73], [0.11, 6.94, 1.55], [7.66, 4.02, 9.17], [6.89, 7.74, 9.98], [5.96, 1.06, 4.31], [6.19, 10.33, 7.13], [4.75, 10.26, 3.46]], "La": [[9.43, 4.13, 0.2], [8.01, 6.96, 6.6], [1.09, 1.83, 10.94], [4.52, 10.17, 9.97], [0.24, 9.64, 11.12], [11.52, 9.02, 5.13], [10.6, 0.62, 1.63], [7.94, 10.01, 4.24], [3.5, 0.84, 1.55], [9.22, 9.97, 8.93], [3.26, 11.7, 6.29], [5.92, 4.12, 6.18], [2.92, 6.93, 3.26], [9.22, 2.97, 4.03], [11.33, 6.59, 9.21], [0.68, 5.7, 5.65], [10.35, 3.45, 7.65], [1.76, 8.74, 7.86], [6.91, 1.23, 0.85], [11.86, 0.6, 5.32], [9.33, 6.36, 3.54], [5.11, 1.81, 9.44], [2.86, 7.21, 11.44], [3.85, 5.6, 8.54]], "N": [[7.15, 3.03, 10.98], [1.73, 5.62, 1.43], [1.72, 1.87, 6.04], [8.2, 11.01, 7.01], [7.16, 5.52, 1.38], [5.44, 11.11, 5.17], [4.14, 9.39, 7.47], [5.56, 0.11, 2.52], [2.12, 2.78, 1.2], [7.41, 8.51, 11.76], [3.3, 4.05, 6.62], [5.29, 3.28, 1.32], [0.94, 11.61, 0.75], [0.41, 7.43, 3.63], [6.59, 8.7, 6.0], [4.06, 4.72, 3.45], [1.15, 10.63, 6.27], [10.78, 5.24, 1.89]], "O": [[1.91, 6.66, 9.31], [6.94, 5.71, 10.18], [10.27, 4.81, 5.26], [11.71, 7.41, 6.9], [4.79, 0.43, 11.37], [11.36, 9.03, 9.08], [0.18, 2.09, 8.82], [9.31, 8.25, 5.03], [8.65, 7.66, 8.82], [3.99, 1.68, 4.3], [8.82, 2.33, 1.67], [9.64, 4.57, 9.7], [4.87, 7.71, 10.09], [2.83, 10.87, 2.95], [7.2, 5.57, 4.38], [11.3, 2.19, 3.2], [2.87, 2.49, 9.37], [11.35, 2.75, 0.38], [6.19, 9.1, 2.82], [8.48, 8.15, 2.33], [3.91, 8.65, 4.4], [0.52, 4.57, 7.73], [11.02, 9.04, 1.35], [11.87, 7.2, 11.37], [6.26, 1.74, 6.38], [1.28, 4.09, 3.92], [8.63, 11.09, 1.82], [1.77, 8.54, 1.27], [8.04, 4.6, 7.22], [2.39, 9.45, 10.16], [5.68, 3.86, 8.55], [8.05, 0.7, 4.53], [6.73, 9.63, 9.07], [5.56, 6.35, 7.09], [4.6, 7.13, 1.41], [4.05, 4.96, 11.3], [8.34, 2.15, 8.39], [9.82, 10.54, 11.15], [4.9, 11.8, 8.22], [11.55, 10.98, 3.44], [2.77, 7.0, 6.38], [9.93, 1.83, 6.05], [6.75, 2.97, 3.94]]}}, "density": {"method": "The volume that VASP's r²SCAN+rVV10 gave after the learned potential's quench.", "known_error": "It was 4% from the measured density (root mean square) in 45 oxide glasses and dense films.", "g_per_cm3": 7.2}, "thermal_conductivity": {"method": "Calculated by the harmonic theory of Allen and Feldman, in r²SCAN+rVV10 without spin, by our plane-wave PAW DFT code. That relaxed the cell's atoms again at its volume, to 0.003 eV/Å, and found its force constants by perturbation theory, at 500 eV and Γ. They were interpolated to 4×4×4 wavevectors, with the long-ranged forces of the Born charges. A mode's diffusivity sums its couplings to the others by the heat flux, and we gave that sum's delta function a Gaussian's standard deviation of 0.84 meV, which is four spacings of the lower half of the modes. The modes have Bose–Einstein statistics, and the structure is frozen at every temperature. Anharmonicity, the long free paths of sound waves, any electrons' heat and a film's interfaces are left out.", "known_error": "It usually reads low, and it failed its check on films. For about 55 bulk oxide glasses at room temperature, it gave a median 0.8 of the measured value, and 0.65 to 1.1 for eight in ten. About a quarter of those were measured as diffusivities, which we multiplied by our own heat capacities. For 19 oxide and nitride films the median was 0.8 too, but that range was 0.5 to 1.6, and it predicted the changes between one laboratory's films no better than assuming none. In–Zn and In–Ga–Zn oxides read 0.45 to 0.75, and no oxide of Hf or Zr could be checked. Other temperatures are nearly unchecked, and the cold values can be much lower still, as Si₃N₄'s was at 100 K.", "at_300_k_w_per_m_k": 0.699, "along_x_y_and_z_at_300_k_w_per_m_k": [0.718, 0.664, 0.714], "by_temperature_w_per_m_k": {"100 K": 0.396, "150 K": 0.519, "200 K": 0.603, "250 K": 0.66, "300 K": 0.699, "400 K": 0.744, "500 K": 0.769, "600 K": 0.783}}, "dielectric_response": {"method": "Perturbation theory in r²SCAN+rVV10 by our DFT code, on a shifted 2×2×2 mesh, with the ions' part from the harmonic modes at Γ. One soft mode can dominate that part in a cell.", "known_error": "These weren't themselves checked against measurements. In 356 oxide cells both constants were a median 2% above those of a method in VASP, whose static constant erred by about 25% against measured oxides. That one was 1.6 to 1.8 times too high for five of nine films with much La or Zr, and only 0.4 to 0.6 of the four highest measured constants, those of Nb₂O₅, SrTa₂O₆, LaLuO₃ and a bismuth borate.", "electronic_dielectric_constant": 4.91, "static_dielectric_constant": 27.4, "mean_born_charges_e": {"Hf": 4.36, "La": 4.1, "N": -3.19, "O": -2.68}}, "run_times": ["r²SCAN+rVV10 relaxation, perturbation theory with a field and Allen–Feldman sums in our DFT code (102 atoms): 978 s on 16 vCPUs (AMD EPYC)."]}